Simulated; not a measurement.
{"subject": "A step of wet etching: the Si–Si bond of SiH(OH)–Si on an edge of a ten-atom cage cut from silicon and capped with H, as on a (100) face, attacked in water by ClO⁻, as an oxidant, with 3 further water molecules", "context": "The cluster is a free molecule that stands for one site of silicon, with no lattice to hold it. The etchant is met in alkaline hypochlorite. Clusters and etchants are crossed systematically, so this needn't be a workable etch, and one step's rate isn't a film's etch rate.", "cluster_smiles": "O[SiH:1]1[SiH]2[SiH2][SiH]3[SiH2][SiH]([SiH2]2)[SiH2][SiH:2]1[SiH2]3", "etchant_smiles": "[O-:3][Cl:4]", "numbered_atoms": "1 is the centre, 2 leaves it, and 3 or an atom like it attacks, and parts from 4. Protons on N, O, S and halogens are free to move, so the names are of the starting forms.", "total_charge": -1, "method": {"search": "A learned potential (OrbMol-v2), with a correction for the solvent that we fitted to DFT, searched at random for the complexes, intermediates and saddles, with protons passing directly or by way of the other molecules. It kept only paths on which the named etchant breaks the named bond, though a water may bind the centre too, and which leave the cluster's other bonds whole. So an attack by another of the molecules, on another bond or on a capping group may be faster. Most of that search ran on a quicker network that we taught to copy the potential, which then refined the lowest. All structures are closed shells, so no path by way of radicals, or of the solid's own electrons and holes, was searched.", "structures_and_vibrations": "B3LYP-D4 in PySCF, in a C-PCM continuum of water with SMD's radii (but at least 2 Å for metals), then converged the lowest candidates, followed each saddle downhill to both its ends by relaxations in short steps, and gave the vibrations, by differences of its forces. Its basis is def2-SVP on H to F, and def2-TZVP on heavier atoms without the main groups' f functions, with diffuse functions on N, chalcogens and halogens. Every structure, vibration and energy here is from DFT or beyond. ", "energies": "Final energies are single points by PySCF, in the def2-TZVPD basis with density fitting, in SMD's continuum of water at 25 °C, with SMD18's radii for Br and I and at least 2 Å for each metal. Elements past Kr have def2's scalar-relativistic core potentials, and there is no other relativity, no spin–orbit coupling and no counterpoise correction. The second continuum is C-PCM, with 1.2 times the van der Waals radii (1.32 Å for H, and at least 2.4 Å for metals) and no surface tensions. The values in a vacuum are on the same structures. There most ions with two or more negative charges don't bind their last electrons, which only the basis holds in. CCSD(T) is a composite estimate of its basis limit in a vacuum, with ωB97M-V's solvation energy added: Hartree–Fock in quadruple zeta, MP2's correlation extrapolated from triple and quadruple zeta (both by PySCF), and Psi4's DLPNO-CCSD(T) less its local MP2 in triple zeta, with its normal cut-offs, but for a tight one on pairs and looser ones on triples. The bases are jun-cc-pV(n+d)Z for H, B to F and Al to Cl, cc-pwCVnZ for the d block, and aug-cc-pwCVnZ less its highest diffuse shell for the heavier p block, with core potentials from Cu on. The d block's outer cores and the heavier p block's d shells are correlated, and other cores are frozen. On 14 small reactions of ours, the local approximation was 0.014 eV (0.6% of their mean size) from canonical CCSD(T) on average, and at most 0.04 eV (3%), and bound every complex a little too weakly. ωB97M-V was repeated in def2-QZVPPD, as a check of the basis. Psi4 repeated ωB97M-V as a second code, with PCMSolver's IEF-PCM on the same spheres, in the median of five tilings. It began from PySCF's orbitals in a small basis, and took from PySCF SMD's surface tensions and any core potentials' integrals.", "charges_and_bond_orders": "Charges, Wiberg's bond orders (both in intrinsic atomic orbitals) and frontier levels are ωB97M-V's in SMD. Atoms are numbered by their lines in that point's own structure, and angles are in degrees.", "free_energies": "A free energy adds to each method's energy the zero-point and thermal terms of a rigid rotor and harmonic oscillator, with Grimme's free-rotor entropy for soft modes, at 1 mol/L. Each state is the lowest arrangement that was found for it, with no symmetry number or entropy of conformers, so values are for one bond. Changes of conformer and of hydrogen bonds, the moves of protons away from an intermediate's centre or within the reactants' and products' complexes, and a metal's uptake of water are all taken to be fast.", "barriers_and_rates": "The barrier is the largest rise in free energy along the path, from the separate reactants, their complex, or any intermediate that is reached before that rise's top. B3LYP-D4, with estimated thermal terms, judges which minima off the path are so reached. But where such a minimum seemed deep enough to raise the barrier, and its way in lay within about 30 kJ/mol of that top, ωB97M-V at 25 °C settles it for all methods. Every method's barrier is along the path that is lowest by ωB97M-V, which needn't be its own lowest. Rates are Eyring's, with no tunnelling or recrossing. The continuum is that of pure water at 25 °C at every temperature, which is a rough stand-in for a hot or concentrated bath, and its own entropy is counted in the energy. Bringing molecules together costs a gas's entropy here, so a barrier from the separate reactants probably grows too fast with temperature, by roughly 15 kJ/mol in 100 K, and these rates give no reliable activation energy."}, "known_errors": "These calculations missed their check against measurements, in every method. On 31 measured rates of molecules in water, ωB97M-V's barriers are 13 kJ/mol (17%) off on average, which is over a hundredfold in rate. It orders 49 of 53 clearly different pairs of molecules' rates rightly, but its differences are about as far off as the measured ones are large. Against 19 etch rates of Si, Ge and their compounds, each taken as one site's barrier, it's 27 kJ/mol (30%) off, and orders only 16 of 21 clear pairs rightly, so it doesn't predict selectivities. Its 22 activation energies are 30 kJ/mol (51%) too low on average. No molecule tested an oxidation, fluoride's attack on Si, or any bond of Si or Ge but Si–O, and nothing tested HfO₂, ZrO₂, a low-k film or any III–V compound but AlN. For Si–Si and Si–H bonds, ωB97M-V's barriers are 4 kJ/mol (5%) off on average against five etch rates of silicon, in baths with no oxidant. The products' complex is the lowest oxidised form that was found, which may lie further steps beyond the last saddle. The search sought only the transfer of the oxidant's O, and not of its Cl, which may be much faster. In our own tests, three new searches in place of the one, with an earlier and less thorough way of following them up, moved 102 barriers by 4 kJ/mol (6%) on average, 13 of them by over 10, and by at most 26. Converging and vibrating the structures again in a triple-zeta basis on every atom moved 21 smaller cases' barriers by 1.2 kJ/mol (1.4%) on average, and by at most 4. The forces leave out the grid's response. Adding it, on a finer grid, moved 34 structures' free energies by 0.3 kJ/mol on average (0.4% of a typical barrier), and by at most 3.", "separate_reactants": {"about": "The zero of every level is the cluster alone at 1 mol/L, and the etchant together with its waters at 1 mol/L, each in the continuum.", "cluster": {"centre": "Si2", "centre's_charge": 0.74, "centre's_neighbours": [{"atoms": "Si2–Si10", "group": "SiH(Si)(Si), which leaves", "length_ang": 2.351, "bond_order": 0.94, "charge": -0.02}, {"atoms": "Si2–O1", "group": "OH", "length_ang": 1.675, "bond_order": 0.75, "charge": -0.9, "hydrogen_bonds_accepted": 0, "angle_from_the_leaving_atom": 111}, {"atoms": "Si2–Si3", "group": "SiH(Si)(Si)", "length_ang": 2.344, "bond_order": 0.97, "charge": 0.01, "angle_from_the_leaving_atom": 110}, {"atoms": "Si2–H13", "group": "H", "length_ang": 1.492, "bond_order": 0.9, "charge": -0.15, "angle_from_the_leaving_atom": 109}], "highest_filled_eV": -9.195, "lowest_empty_eV": 0.374}, "etchant_with_its_waters": {"molecules": "OCl⁻ + 3 H₂O", "highest_filled_eV": -9.177, "imaginary_modes_counted_as_real_per_cm": ["35i"]}}, "mechanism": "oxidation in several steps", "lowest_path_found": [{"point": "the reactants' complex", "molecules": "Si₁₀H₁₆O + OCl⁻ + 3 H₂O", "free_energy_at_25_C_kJ_per_mol": {"ωB97M-V": 14.3, "PBE0-D3(BJ)": 12.5, "r²SCAN-D4": 8.4, "LC-ωPBE-D3(BJ)": 17.0, "ωB97M-V in C-PCM": 15.8}, "energy_without_thermal_terms_by_ωB97M-V_kJ_per_mol": -54.4, "centre": "Si2", "centre's_charge": 0.74, "centre's_neighbours": [{"atoms": "Si2–Si10", "group": "SiH(Si)(Si), which leaves", "length_ang": 2.353, "bond_order": 0.94, "charge": -0.03}, {"atoms": "Si2–O1", "group": "OH", "length_ang": 1.657, "bond_order": 0.78, "charge": -0.91, "hydrogen_bonds_accepted": 1, "angle_from_the_leaving_atom": 111}, {"atoms": "Si2–Si3", "group": "SiH(Si)(Si)", "length_ang": 2.354, "bond_order": 0.94, "charge": -0.01, "angle_from_the_leaving_atom": 109}, {"atoms": "Si2–H18", "group": "H", "length_ang": 1.489, "bond_order": 0.92, "charge": -0.14, "angle_from_the_leaving_atom": 109}]}, {"point": "saddle 1", "what": "Between the two ends of its descents, Si2–O12 forms.", "unstable_mode_per_cm": "108i", "that_mode_mostly_changes": ["Si2–O12"], "free_energy_at_25_C_kJ_per_mol": {"PBE0-D3(BJ)": 42.1, "r²SCAN-D4": 34.3, "LC-ωPBE-D3(BJ)": 47.5, "ωB97M-V in C-PCM": 36.0}, "energy_without_thermal_terms_by_ωB97M-V_kJ_per_mol": -37.7, "centre": "Si2", "centre's_charge": 0.82, "centre's_neighbours": [{"atoms": "Si2–Si10", "group": "SiH(Si)(Si), which leaves", "length_ang": 2.356, "bond_order": 0.92, "charge": -0.03}, {"atoms": "Si2–O1", "group": "OH", "length_ang": 1.667, "bond_order": 0.75, "charge": -0.92, "hydrogen_bonds_accepted": 0, "angle_from_the_leaving_atom": 117}, {"atoms": "Si2–Si3", "group": "SiH(Si)(Si)", "length_ang": 2.409, "bond_order": 0.84, "charge": -0.06, "angle_from_the_leaving_atom": 103}, {"atoms": "Si2–O12", "group": "O(Cl)", "length_ang": 2.307, "bond_order": 0.19, "charge": -0.72, "hydrogen_bonds_accepted": 2, "angle_from_the_leaving_atom": 80}, {"atoms": "Si2–H18", "group": "H", "length_ang": 1.488, "bond_order": 0.88, "charge": -0.17, "angle_from_the_leaving_atom": 119}]}, {"point": "intermediate 1", "what": "an adduct", "molecules": "Si₁₀H₁₆O₂Cl⁻ + 3 H₂O", "free_energy_at_25_C_kJ_per_mol": {"ωB97M-V": 19.8, "PBE0-D3(BJ)": 30.5, "r²SCAN-D4": 23.9, "LC-ωPBE-D3(BJ)": 29.3, "ωB97M-V in C-PCM": 15.5}, "energy_without_thermal_terms_by_ωB97M-V_kJ_per_mol": -57.5, "centre": "Si2", "centre's_charge": 0.76, "centre's_neighbours": [{"atoms": "Si2–Si10", "group": "SiH(Si)(Si), which leaves", "length_ang": 2.379, "bond_order": 0.89, "charge": -0.01}, {"atoms": "Si2–O1", "group": "OH", "length_ang": 1.795, "bond_order": 0.53, "charge": -0.9, "hydrogen_bonds_accepted": 1, "angle_from_the_leaving_atom": 90}, {"atoms": "Si2–Si3", "group": "SiH(Si)(Si)", "length_ang": 2.362, "bond_order": 0.93, "charge": -0.0, "angle_from_the_leaving_atom": 110}, {"atoms": "Si2–O12", "group": "O(Cl)", "length_ang": 1.945, "bond_order": 0.4, "charge": -0.71, "hydrogen_bonds_accepted": 1, "angle_from_the_leaving_atom": 81}, {"atoms": "Si2–H18", "group": "H", "length_ang": 1.493, "bond_order": 0.89, "charge": -0.17, "angle_from_the_leaving_atom": 131}]}, {"point": "saddle 2", "what": "Between the two ends of its descents, Si10–O12 forms, Si2–Si10 breaks and O12–Cl13 breaks.", "unstable_mode_per_cm": "226i", "that_mode_mostly_changes": ["O12–Cl13", "Si10–O12", "Si2–O12"], "free_energy_at_25_C_kJ_per_mol": {"ωB97M-V": 37.1, "PBE0-D3(BJ)": 38.1, "r²SCAN-D4": 20.0, "LC-ωPBE-D3(BJ)": 58.3, "ωB97M-V in C-PCM": 31.7}, "energy_without_thermal_terms_by_ωB97M-V_kJ_per_mol": -38.3, "centre": "Si2", "centre's_charge": 0.86, "centre's_neighbours": [{"atoms": "Si2–Si10", "group": "SiH(Si)(Si), which leaves", "length_ang": 2.447, "bond_order": 0.74, "charge": -0.0}, {"atoms": "Si2–O1", "group": "OH", "length_ang": 1.772, "bond_order": 0.56, "charge": -0.89, "hydrogen_bonds_accepted": 1, "angle_from_the_leaving_atom": 88}, {"atoms": "Si2–Si3", "group": "SiH(Si)(Si)", "length_ang": 2.363, "bond_order": 0.91, "charge": -0.03, "angle_from_the_leaving_atom": 106}, {"atoms": "Si2–O12", "group": "O(Cl)", "length_ang": 1.813, "bond_order": 0.51, "charge": -0.68, "hydrogen_bonds_accepted": 1, "angle_from_the_leaving_atom": 73}, {"atoms": "Si2–H18", "group": "H", "length_ang": 1.503, "bond_order": 0.85, "charge": -0.2, "angle_from_the_leaving_atom": 144}], "other_changing_bonds": [{"atoms": "Si10–O12", "length_ang": 2.588, "bond_order": 0.11}, {"atoms": "O12–Cl13", "length_ang": 1.827, "bond_order": 0.86}]}, {"point": "the products' complex", "molecules": "Si₁₀H₁₆O₂ + Cl⁻ + 3 H₂O", "free_energy_at_25_C_kJ_per_mol": {"ωB97M-V": -464.3, "PBE0-D3(BJ)": -439.0, "r²SCAN-D4": -454.6, "LC-ωPBE-D3(BJ)": -450.0, "ωB97M-V in C-PCM": -471.1}, "energy_without_thermal_terms_by_ωB97M-V_kJ_per_mol": -542.0, "centre": "Si2", "centre's_charge": 1.24, "centre's_neighbours": [{"atoms": "Si2–Si10", "group": "SiH(O)(Si)(Si), which leaves", "length_ang": 3.225, "bond_order": 0, "charge": 0.7}, {"atoms": "Si2–O1", "group": "OH", "length_ang": 1.653, "bond_order": 0.77, "charge": -0.89, "hydrogen_bonds_accepted": 1}, {"atoms": "Si2–Si3", "group": "SiH(Si)(Si)", "length_ang": 2.341, "bond_order": 0.92, "charge": -0.04}, {"atoms": "Si2–O12", "group": "O(Si)", "length_ang": 1.637, "bond_order": 0.72, "charge": -1.0, "hydrogen_bonds_accepted": 0}, {"atoms": "Si2–H18", "group": "H", "length_ang": 1.485, "bond_order": 0.87, "charge": -0.18}]}], "barrier": {"at_25_C_kJ_per_mol": {"PBE0-D3(BJ)": 42.1, "r²SCAN-D4": 34.3, "LC-ωPBE-D3(BJ)": 58.3}, "range_over_the_methods_kJ_per_mol": 24.0, "that_range_as_percent_of_ωB97M-V's_barrier": 64, "by_ωB97M-V_it_runs": "from the separate reactants to saddle 1", "its_parts_by_ωB97M-V_kJ_per_mol": {"energy_in_a_vacuum": -113.8, "the_continuum": 76.1, "zero_point_energy": 12.1, "thermal_enthalpy": -3.2, "minus_T_times_entropy": 66.0}, "the_same_rise_by_the_structures'_B3LYP-D4_kJ_per_mol": 50.2, "the_same_rise_in_repeats_kJ_per_mol": {"ωB97M-V/def2-QZVPPD": 38.9, "ωB97M-V by Psi4": 37.0}}, "rates": [{"celsius": 25, "log10_of_the_rate_per_second_with_1_mol_per_L_of_etchant": {"ωB97M-V": 6.3, "PBE0-D3(BJ)": 5.4, "r²SCAN-D4": 6.8, "LC-ωPBE-D3(BJ)": 2.6, "ωB97M-V in C-PCM": 6.5}, "log10_of_the_dilute_rate_constant_from_the_separate_reactants_by_ωB97M-V_L_per_mol_s": 6.3}, {"celsius": 80, "barrier_by_ωB97M-V_kJ_per_mol": 49.2, "log10_of_the_rate_per_second_with_1_mol_per_L_of_etchant": {"ωB97M-V": 5.6, "PBE0-D3(BJ)": 4.9, "r²SCAN-D4": 6.0, "LC-ωPBE-D3(BJ)": 2.5, "ωB97M-V in C-PCM": 5.8}}], "another_path": {"mechanism": "oxidation in several steps", "points": ["the reactants' complex", {"point": "saddle 3", "what": "Between the two ends of its descents, Si10–O12 forms.", "unstable_mode_per_cm": "87i", "that_mode_mostly_changes": ["Si10–O12"], "free_energy_at_25_C_kJ_per_mol": {"ωB97M-V": 42.1, "PBE0-D3(BJ)": 42.8, "r²SCAN-D4": 37.4, "LC-ωPBE-D3(BJ)": 51.8, "ωB97M-V in C-PCM": 39.1}, "energy_without_thermal_terms_by_ωB97M-V_kJ_per_mol": -36.9, "centre": "Si2", "centre's_charge": 0.71, "centre's_neighbours": [{"atoms": "Si2–Si10", "group": "SiH(O)(Si)(Si), which leaves", "length_ang": 2.355, "bond_order": 0.93, "charge": 0.15}, {"atoms": "Si2–O1", "group": "OH", "length_ang": 1.667, "bond_order": 0.76, "charge": -0.9, "hydrogen_bonds_accepted": 1, "angle_from_the_leaving_atom": 121}, {"atoms": "Si2–Si3", "group": "SiH(Si)(Si)", "length_ang": 2.361, "bond_order": 0.94, "charge": -0.02, "angle_from_the_leaving_atom": 110}, {"atoms": "Si2–H18", "group": "H", "length_ang": 1.492, "bond_order": 0.91, "charge": -0.15, "angle_from_the_leaving_atom": 104}], "other_changing_bonds": [{"atoms": "Si10–O12", "length_ang": 2.293, "bond_order": 0.17}]}, {"point": "intermediate 2", "what": "an intermediate with the bond whole", "molecules": "Si₁₀H₁₆O₂Cl⁻ + 3 H₂O", "free_energy_at_25_C_kJ_per_mol": {"ωB97M-V": 35.3, "PBE0-D3(BJ)": 35.5, "r²SCAN-D4": 26.4, "LC-ωPBE-D3(BJ)": 51.1, "ωB97M-V in C-PCM": 32.3}, "energy_without_thermal_terms_by_ωB97M-V_kJ_per_mol": -43.2, "centre": "Si2", "centre's_charge": 0.68, "centre's_neighbours": [{"atoms": "Si2–Si10", "group": "SiH(O)(Si)(Si), which leaves", "length_ang": 2.361, "bond_order": 0.9, "charge": 0.29}, {"atoms": "Si2–O1", "group": "OH", "length_ang": 1.676, "bond_order": 0.73, "charge": -0.9, "hydrogen_bonds_accepted": 1, "angle_from_the_leaving_atom": 121}, {"atoms": "Si2–Si3", "group": "SiH(Si)(Si)", "length_ang": 2.363, "bond_order": 0.94, "charge": -0.02, "angle_from_the_leaving_atom": 111}, {"atoms": "Si2–H18", "group": "H", "length_ang": 1.491, "bond_order": 0.91, "charge": -0.15, "angle_from_the_leaving_atom": 104}]}, {"point": "saddle 4", "what": "Between the two ends of its descents, Si2–O12 forms, Si2–Si10 breaks and O12–Cl13 breaks.", "unstable_mode_per_cm": "319i", "that_mode_mostly_changes": ["O12–Cl13", "Si2–O12", "Si10–O12"], "free_energy_at_25_C_kJ_per_mol": {"ωB97M-V": 58.0, "PBE0-D3(BJ)": 46.3, "r²SCAN-D4": 19.4, "LC-ωPBE-D3(BJ)": 86.6, "ωB97M-V in C-PCM": 54.8}, "energy_without_thermal_terms_by_ωB97M-V_kJ_per_mol": -18.2, "centre": "Si2", "centre's_charge": 0.68, "centre's_neighbours": [{"atoms": "Si2–Si10", "group": "SiH(O)(Si)(Si), which leaves", "length_ang": 2.412, "bond_order": 0.79, "charge": 0.38}, {"atoms": "Si2–O1", "group": "OH", "length_ang": 1.673, "bond_order": 0.73, "charge": -0.9, "hydrogen_bonds_accepted": 1, "angle_from_the_leaving_atom": 124}, {"atoms": "Si2–Si3", "group": "SiH(Si)(Si)", "length_ang": 2.365, "bond_order": 0.94, "charge": -0.02, "angle_from_the_leaving_atom": 111}, {"atoms": "Si2–O12", "group": "O(Cl)(Si)", "length_ang": 2.81, "bond_order": 0.09, "charge": -0.68, "hydrogen_bonds_accepted": 2, "angle_from_the_leaving_atom": 39}, {"atoms": "Si2–H18", "group": "H", "length_ang": 1.49, "bond_order": 0.91, "charge": -0.15, "angle_from_the_leaving_atom": 103}], "other_changing_bonds": [{"atoms": "Si10–O12", "length_ang": 1.795, "bond_order": 0.45}, {"atoms": "O12–Cl13", "length_ang": 1.878, "bond_order": 0.82}]}, "the products' complex"], "barrier_at_25_C_kJ_per_mol": {"ωB97M-V": 58.0, "PBE0-D3(BJ)": 46.3, "r²SCAN-D4": 37.4, "LC-ωPBE-D3(BJ)": 86.6, "ωB97M-V in C-PCM": 54.8}}, "net_reaction": {"about": "That bond's reaction with the neutral reagent, between separate molecules in the continuum with no explicit water, each at 1 mol/L but for water, which is pure. The path's own products may differ from these, as by taking up water. Against eight measured equilibria, ωB97M-V's net reactions are 28 kJ/mol (109%) too favourable for the four in which HF replaces a borate's OH, and 6 (47%) off on average for the rest.", "smiles": "OCl + O[SiH]1[SiH]2[SiH2][SiH]3[SiH2][SiH]([SiH2]2)[SiH2][SiH]1[SiH2]3 >> Cl + O[SiH]1O[SiH]2[SiH2][SiH]3[SiH2][SiH]([SiH2]2)[SiH2][SiH]1[SiH2]3", "free_energy_at_25_C_kJ_per_mol": {"ωB97M-V": -414.4, "PBE0-D3(BJ)": -388.7, "r²SCAN-D4": -406.1, "LC-ωPBE-D3(BJ)": -406.7, "CCSD(T)": -413.6, "ωB97M-V in C-PCM": -419.4}, "energy_without_thermal_terms_by_ωB97M-V_kJ_per_mol": -420.7}, "other_saddles_or_held_points": {"about": "These are the structures' own B3LYP-D4 energies, with no thermal terms, above the reactants' complex. None is on the paths above.", "list": [{"between": ["the reactants' complex", "the products' complex"], "is_a_saddle": true, "energy_kJ_per_mol": 34.1, "changing_bonds_ang": ["Si–Si 2.35", "Si–O 2.58", "Si–O 3.19"]}]}, "starts_in_the_search": 9179, "series": ["A bond on an edge of a ten-atom cage cut from silicon and capped with H, as on a (100) face, in which what changes is the centre's groups", "SiH(OH)–Si on an edge of a ten-atom cage cut from silicon and capped with H, as on a (100) face with each etchant"], "structures_ang": {"the separate cluster": ["O -1.976 -3.058 0.695", "Si -0.884 -2.355 -0.363", "Si 1.015 -1.841 0.912", "Si 2.613 -0.806 -0.463", "Si 1.733 1.164 -1.385", "Si 1.101 2.618 0.346", "Si -0.516 1.591 1.704", "Si 0.389 -0.368 2.629", "Si -2.395 1.059 0.401", "Si -1.772 -0.402 -1.326", "Si -0.151 0.630 -2.676", "H -2.850 -3.300 0.350", "H -0.534 -3.320 -1.445", "H 1.585 -3.091 1.494", "H 3.022 -1.736 -1.552", "H 3.824 -0.490 0.345", "H 2.763 1.818 -2.243", "H 0.550 3.876 -0.231", "H 2.293 2.974 1.164", "H -0.912 2.523 2.800", "H 1.577 -0.027 3.460", "H -0.615 -1.022 3.514", "H -2.979 2.306 -0.166", "H -3.434 0.418 1.254", "H -2.968 -0.747 -2.151", "H -0.719 1.867 -3.280", "H 0.240 -0.282 -3.787"], "the reactants' complex": ["O -1.347 2.395 -0.217", "Si -0.727 1.412 -1.399", "Si 1.626 1.356 -1.383", "Si 2.439 0.461 0.628", "Si 1.483 -1.652 0.990", "Si 2.273 -3.048 -0.726", "Si 1.598 -2.217 -2.816", "Si 2.396 -0.031 -3.116", "Si -0.745 -2.161 -2.896", "Si -1.561 -0.778 -1.185", "Si -0.863 -1.636 0.884", "O -0.766 2.073 2.259", "Cl -0.328 3.633 2.782", "O -3.248 1.520 3.062", "O 0.384 0.450 4.085", "O -4.088 2.149 0.454", "H -1.082 2.238 0.761", "H -1.182 1.989 -2.694", "H 2.172 2.732 -1.575", "H 2.180 1.381 1.766", "H 3.917 0.287 0.519", "H 1.931 -2.194 2.306", "H 3.761 -3.121 -0.672", "H 1.745 -4.430 -0.552", "H 2.121 -3.096 -3.903", "H 3.886 -0.031 -3.123", "H 1.938 0.486 -4.436", "H -1.190 -1.650 -4.223", "H -1.292 -3.537 -2.735", "H -3.053 -0.758 -1.233", "H -1.446 -0.832 1.989", "H -1.347 -3.037 1.042", "H -3.505 2.171 3.732", "H -2.305 1.752 2.818", "H -0.010 1.029 3.378", "H 1.338 0.496 3.934", "H -3.183 2.279 0.100", "H -3.919 1.923 1.397"], "saddle 1": ["O -1.592 1.654 -1.495", "Si -0.055 1.410 -0.899", "Si 0.542 -0.314 -2.472", "Si -0.956 -2.119 -2.477", "Si -0.959 -3.100 -0.348", "Si 1.182 -3.953 0.102", "Si 2.778 -2.239 -0.052", "Si 2.677 -1.239 -2.169", "Si 2.258 -0.583 1.522", "Si 0.112 0.304 1.175", "Si -1.460 -1.440 1.230", "O -0.476 3.160 0.543", "Cl -0.746 4.644 -0.263", "O -2.428 3.044 2.330", "O 1.914 3.565 1.745", "O -3.738 2.005 0.178", "H -2.308 1.903 -0.860", "H 0.993 2.394 -1.282", "H 0.524 0.257 -3.860", "H -2.338 -1.656 -2.796", "H -0.601 -3.153 -3.494", "H -1.960 -4.205 -0.262", "H 1.217 -4.555 1.465", "H 1.507 -5.035 -0.870", "H 4.137 -2.793 0.222", "H 3.001 -2.247 -3.220", "H 3.730 -0.184 -2.242", "H 3.267 0.513 1.443", "H 2.334 -1.149 2.900", "H -0.176 1.167 2.355", "H -1.490 -2.042 2.595", "H -2.823 -0.895 0.964", "H -1.641 3.125 1.713", "H -2.684 3.952 2.548", "H 1.041 3.398 1.298", "H 2.528 2.944 1.326", "H -3.941 1.080 0.387", "H -3.372 2.378 1.020"], "intermediate 1": ["O 1.473 -1.355 -1.482", "Si 0.740 0.282 -1.416", "Si 2.212 1.214 0.178", "Si 2.938 -0.525 1.578", "Si 1.095 -1.548 2.613", "Si 0.025 0.065 3.942", "Si -0.721 1.834 2.590", "Si 1.157 2.790 1.559", "Si -2.254 0.965 1.039", "Si -1.186 -0.603 -0.337", "Si -0.492 -2.344 1.076", "O -0.384 1.869 -1.463", "Cl 0.301 3.259 -2.216", "O -2.407 1.310 -3.221", "O -0.080 -2.902 -3.055", "O -1.602 -1.055 -4.548", "H 2.350 -1.368 -1.896", "H 1.025 0.559 -2.855", "H 3.427 1.845 -0.428", "H 3.721 -1.540 0.818", "H 3.834 -0.014 2.657", "H 1.558 -2.667 3.488", "H -1.128 -0.551 4.661", "H 0.966 0.582 4.978", "H -1.395 2.851 3.454", "H 0.760 4.017 0.816", "H 2.088 3.228 2.641", "H -2.892 2.064 0.262", "H -3.344 0.305 1.818", "H -2.193 -1.155 -1.291", "H 0.055 -3.498 0.309", "H -1.650 -2.864 1.863", "H -3.220 1.174 -2.713", "H -1.720 1.535 -2.544", "H 0.515 -2.385 -2.447", "H -0.621 -3.450 -2.466", "H -1.854 -0.274 -4.009", "H -1.097 -1.650 -3.952"], "saddle 2": ["O 1.765 0.866 1.395", "Si 1.584 0.435 -0.314", "Si 1.712 -1.923 -0.250", "Si 0.970 -2.678 1.844", "Si -1.267 -2.055 2.172", "Si -2.560 -3.100 0.514", "Si -1.870 -2.367 -1.607", "Si 0.383 -2.959 -1.882", "Si -2.182 -0.043 -1.704", "Si -0.790 0.998 -0.137", "Si -1.562 0.264 1.962", "O 0.985 0.728 -2.000", "Cl 2.117 0.412 -3.398", "O 0.680 3.516 -2.573", "O 1.141 4.854 -0.162", "O 1.077 3.371 2.140", "H 2.691 0.839 1.685", "H 2.938 0.982 -0.670", "H 3.118 -2.409 -0.426", "H 1.063 -4.164 1.951", "H 1.816 -2.114 2.935", "H -1.735 -2.510 3.516", "H -2.414 -4.581 0.614", "H -4.002 -2.783 0.717", "H -2.700 -3.043 -2.650", "H 0.836 -2.606 -3.256", "H 0.486 -4.444 -1.763", "H -1.934 0.452 -3.086", "H -3.621 0.222 -1.403", "H -1.036 2.469 -0.202", "H -3.024 0.543 2.094", "H -0.891 0.972 3.087", "H 0.764 2.560 -2.380", "H 0.843 3.957 -1.708", "H 1.109 4.314 0.668", "H 2.020 5.261 -0.159", "H 1.292 2.432 1.897", "H 0.195 3.333 2.539"], "the products' complex": ["O 0.954 -1.746 1.876", "Si 1.676 -0.423 1.198", "Si 0.521 1.456 1.982", "Si -1.781 1.222 1.584", "Si -2.314 1.384 -0.695", "Si -1.580 3.476 -1.468", "Si 0.756 3.612 -1.281", "Si 1.357 3.409 0.980", "Si 1.730 1.945 -2.616", "Si 1.014 -0.194 -1.951", "Si -1.335 -0.277 -2.034", "O 1.597 -0.497 -0.436", "Cl 2.353 -4.403 1.415", "O -0.618 -5.192 2.376", "O 0.266 -3.911 -0.998", "O -1.434 -2.836 1.028", "H 1.435 -2.617 1.784", "H 3.117 -0.422 1.552", "H 0.744 1.549 3.455", "H -2.505 2.312 2.298", "H -2.257 -0.074 2.142", "H -3.798 1.299 -0.834", "H -1.983 3.661 -2.891", "H -2.213 4.561 -0.667", "H 1.214 4.948 -1.763", "H 2.840 3.438 1.115", "H 0.815 4.590 1.711", "H 3.216 2.034 -2.544", "H 1.321 2.168 -4.032", "H 1.582 -1.225 -2.861", "H -1.712 0.015 -3.448", "H -1.862 -1.622 -1.689", "H -1.067 -4.423 1.967", "H 0.321 -5.053 2.131", "H 0.972 -4.100 -0.345", "H -0.441 -3.512 -0.452", "H -2.211 -2.259 1.038", "H -0.689 -2.295 1.376"], "saddle 3": ["O 0.790 0.150 3.008", "Si -0.239 -0.424 1.828", "Si 0.924 -1.998 0.509", "Si 2.000 -1.005 -1.322", "Si 0.417 -0.045 -2.761", "Si -1.131 -1.673 -3.430", "Si -2.221 -2.477 -1.518", "Si -0.597 -3.606 -0.265", "Si -3.024 -0.649 -0.277", "Si -1.451 1.060 0.459", "Si -0.728 1.698 -1.677", "O -0.155 2.768 1.270", "Cl -0.770 4.314 0.900", "O 3.264 0.793 2.227", "O 2.398 2.734 0.579", "O -0.149 2.619 3.974", "H 1.723 0.377 2.734", "H -1.288 -1.158 2.593", "H 1.950 -2.647 1.381", "H 2.786 -2.037 -2.058", "H 2.962 0.034 -0.858", "H 1.117 0.505 -3.961", "H -2.110 -1.055 -4.370", "H -0.451 -2.780 -4.162", "H -3.307 -3.423 -1.916", "H 0.092 -4.642 -1.087", "H -1.213 -4.299 0.902", "H -4.062 0.000 -1.142", "H -3.792 -1.224 0.873", "H -2.517 1.900 1.073", "H 0.150 2.898 -1.698", "H -1.922 2.023 -2.513", "H 3.024 1.497 1.565", "H 3.653 0.075 1.704", "H 1.418 2.751 0.799", "H 2.450 2.465 -0.350", "H 0.199 1.707 3.990", "H -0.188 2.773 2.995"], "intermediate 2": ["O 0.787 0.120 3.047", "Si -0.251 -0.357 1.820", "Si 0.905 -1.940 0.500", "Si 1.975 -0.963 -1.341", "Si 0.385 -0.039 -2.793", "Si -1.138 -1.702 -3.437", "Si -2.212 -2.483 -1.506", "Si -0.573 -3.594 -0.259", "Si -2.921 -0.612 -0.269", "Si -1.372 1.229 0.478", "Si -0.765 1.720 -1.741", "O -0.295 2.653 1.239", "Cl -0.800 4.276 0.904", "O 3.286 0.723 2.272", "O 2.371 2.674 0.635", "O -0.051 2.593 4.034", "H 1.727 0.321 2.786", "H -1.341 -1.065 2.550", "H 1.945 -2.554 1.382", "H 2.772 -1.998 -2.060", "H 2.929 0.090 -0.891", "H 1.082 0.495 -4.002", "H -2.125 -1.112 -4.387", "H -0.436 -2.802 -4.159", "H -3.303 -3.433 -1.887", "H 0.144 -4.624 -1.065", "H -1.174 -4.290 0.915", "H -3.952 0.046 -1.141", "H -3.728 -1.166 0.870", "H -2.608 1.913 0.972", "H 0.088 2.937 -1.871", "H -1.994 1.984 -2.547", "H 3.037 1.426 1.615", "H 3.668 0.006 1.744", "H 1.400 2.651 0.826", "H 2.449 2.432 -0.301", "H 0.286 1.675 3.989", "H -0.196 2.770 3.080"], "saddle 4": ["O 0.880 -0.172 3.034", "Si -0.186 -0.456 1.776", "Si 0.903 -1.921 0.272", "Si 1.905 -0.833 -1.546", "Si 0.278 0.238 -2.848", "Si -1.302 -1.352 -3.539", "Si -2.286 -2.285 -1.627", "Si -0.617 -3.509 -0.539", "Si -2.907 -0.517 -0.208", "Si -1.339 1.291 0.577", "Si -0.800 1.930 -1.624", "O -0.207 2.340 1.493", "Cl -0.456 4.201 1.440", "O 2.463 2.446 0.773", "O 3.393 0.411 2.282", "O -0.045 2.114 4.343", "H 1.824 0.030 2.788", "H -1.300 -1.180 2.449", "H 1.975 -2.597 1.064", "H 2.624 -1.843 -2.375", "H 2.920 0.149 -1.073", "H 0.935 0.837 -4.049", "H -2.334 -0.681 -4.380", "H -0.656 -2.399 -4.382", "H -3.421 -3.175 -2.021", "H 0.056 -4.479 -1.450", "H -1.181 -4.285 0.602", "H -3.936 0.263 -0.973", "H -3.673 -1.122 0.929", "H -2.585 1.956 1.080", "H 0.072 3.141 -1.678", "H -2.046 2.277 -2.369", "H 1.501 2.386 0.990", "H 2.515 2.292 -0.182", "H 3.151 1.146 1.660", "H 3.749 -0.293 1.719", "H -0.217 2.416 3.429", "H 0.347 1.234 4.164"]}, "run_times": ["search by a learned potential (OrbMol-v2) plus a model of solvation (38 atoms): 763 s on 32 vCPUs (AMD EPYC).", "convergence of saddles, with the descents to their ends, by B3LYP-D4 in C-PCM water, in PySCF, 5 runs (38 atoms): 1,784 to 2,629 s each on 32 vCPUs (AMD EPYC).", "relaxation of the lowest candidates by B3LYP-D4 in C-PCM water, in PySCF, 5 runs (38 atoms): 457 to 1,992 s each on 32 vCPUs (AMD EPYC, Intel Xeon).", "vibrations by B3LYP-D4 in C-PCM water, in PySCF, 18 runs (27 to 38 atoms): 805 to 2,808 s each on 32 vCPUs (AMD EPYC, Intel Xeon).", "def2-TZVPD single points in PySCF, in four functionals in SMD water, and in ωB97M-V also in C-PCM and a vacuum, 9 runs (38 atoms): 934 to 1,820 s each on 16 vCPUs (AMD EPYC, Intel Xeon).", "search by a learned potential (OrbMol-v2) plus a model of solvation, 3 runs (11 to 28 atoms): 56 to 164 s each on 16 vCPUs (AMD EPYC).", "relaxation of the lowest candidates by B3LYP-D4 in C-PCM water, in PySCF, 2 runs (27 to 28 atoms): 231 to 322 s each on 16 vCPUs (AMD EPYC).", "relaxation of the lowest candidates by B3LYP-D4 in C-PCM water, in PySCF, 3 runs (2 to 11 atoms): 16 to 142 s each on 4 vCPUs (AMD EPYC, Intel Xeon).", "vibrations by B3LYP-D4 in C-PCM water, in PySCF, 3 runs (2 to 11 atoms): 7 to 135 s each on 4 vCPUs (AMD EPYC).", "search by a learned potential (OrbMol-v2) plus a model of solvation, 2 runs (2 to 3 atoms): 9 to 51 s each on 4 vCPUs (AMD EPYC).", "ωB97M-V/def2-QZVPPD single point in SMD water, in PySCF, 8 runs (38 atoms): 370 to 695 s each on 60 vCPUs (AMD EPYC, Intel Xeon).", "def2-TZVPD single points in PySCF, in four functionals in SMD water, and in ωB97M-V also in C-PCM and a vacuum, 2 runs (27 to 28 atoms): 626 to 688 s each on 8 vCPUs (AMD EPYC).", "ωB97M-V/def2-QZVPPD single point in SMD water, in PySCF (27 atoms): 455 s on 16 vCPUs (AMD EPYC).", "def2-TZVPD single points in PySCF, in four functionals in SMD water, and in ωB97M-V also in C-PCM and a vacuum, 3 runs (2 to 11 atoms): 9 to 129 s each on 4 vCPUs (AMD EPYC).", "ωB97M-V/def2-QZVPPD single point in SMD water, in PySCF (11 atoms): 97 s on 4 vCPUs (AMD EPYC)."]}